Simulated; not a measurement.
{"formula": "ZnSnSbP", "space_group": "Cc", "property": "Pockels effect", "method": {"name": "r²SCAN perturbation theory for χ⁽²⁾, the Raman tensors and the Born charges, and r²SCAN+rVV10 finite displacements for the vibrations at Γ, in a clamped cell at 0 K and at low optical frequency", "program": "The DFT code, with our own scripts for combining those by Veithen, Gonze and Ghosez's formula", "known_error": "The error of these figures isn't known, since our tests against measurement counted no such run."}, "notes": ["A direction in square brackets is a lattice vector's.", "The values leave out spin–orbit coupling.", "The remaining notes are on the crystal's structure and ground state.", "Without spin–orbit coupling, a narrow gap in r²SCAN+rVV10 of a compound of Sb, Te, Hg or Tl can be too wide as well as too narrow."], "caution": "Some of these results are doubtful; see the notes after them.", "structure": {"cell": {"a": 8.429, "b": 8.431, "c": 7.268, "beta": 125.34}, "sites": [["Zn", "4a", 0, 0.1494, 0], ["Sn", "4a", 0.0378, 0.3886, 0.5008], ["Sb", "4a", 0.1316, 0.1097, 0.7513], ["P", "4a", 0.1564, 0.3652, 0.2499]], "relaxed_in": "r²SCAN+rVV10", "starting_structure": "a calculated one from the Open Quantum Materials Database"}, "values": {"largest_r_pm_per_V": null, "largest_n3r_pm_per_V": null, "largest_n3r_over_the_permittivity_along_the_field_pm_per_V": null}, "ground_state": {"method": "r²SCAN+rVV10", "program": "dft", "energy_above_hull_meV_per_atom": 24, "magnetic_order": "none"}, "notes_on_the_results": {"notes": ["This run failed a check, so its figures are only in these notes, as calculated, and aren't given as values. In r²SCAN+rVV10 the least direct gap is only 0.59 eV, under our limit of 0.7 eV, below which a response of third order depends strongly on the gap, and may not be converged.", "The electrons' response keeps r²SCAN's own gap, which is about 0.6 eV on its k-mesh, though a mesh can miss the band edges. The cell is clamped, as above its acoustic resonances, so the part that a piezoelectric strain adds is left out.", "r in pm/V, with its electrons' and its ions' parts in brackets, and x along a, y along b and z normal to both: r₂₃ = −4.35 (−4.75, +0.40), r₄₂ = −4.00 (−4.62, +0.62), r₁₃ = +3.48 (+4.32, −0.84), r₅₁ = +3.35 (+4.08, −0.73), r₁₁ = −1.48 (−2.29, +0.80), r₂₁ = +0.91 (+0.74, +0.17), and the other independent entries are smaller.", "The largest coefficient for any polarisation of the light and direction of the field is 4.92 pm/V, for light polarised at θ = 57° from z and φ = 92° from x, and a field at θ = 50° from z and φ = 99° from x. The clamped permittivity along that field is 16.3.", "Of that coefficient, taken as positive, the electrons give +5.42 pm/V and the ions −0.50. The ions' largest parts come from the vibrations at 299 cm⁻¹ (−0.34 pm/V, with its kinetic energy 87% on P) and 322 cm⁻¹ (−0.28 pm/V, with 82% on P and 15% on Sn).", "The electrons' refractive index n at low frequency is 3.556 for light polarised at θ = 47° from z and φ = 0° from x; 3.727 along b; 3.943 at θ = 43° from z and φ = 180° from x (x lies along a, and z is normal to a and b). A field E changes the refractive index n by −n³rE/2.", "The product n³r reaches 269 pm/V, for light polarised at θ = 57° from z and φ = 180° from x, and a field along [1 0 −1]. There n is 3.916 and r is 4.48 pm/V, of which the electrons give +6.31 pm/V and the ions −1.82. The ions' largest parts come from the vibrations at 300 cm⁻¹ (−0.97 pm/V, with its kinetic energy 87% on P) and 322 cm⁻¹ (−0.50 pm/V, with 82% on P and 15% on Sn).", "The ratio of n³r to the clamped permittivity along the field reaches 16.2 pm/V, for light polarised at θ = 53° from z and φ = 102° from x, and a field at θ = 56° from z and φ = 82° from x. There n is 3.772, the clamped permittivity is 15.8, and r is 4.78 pm/V, of which the electrons give +5.23 pm/V and the ions −0.45. The ions' largest part comes from the vibration at 299 cm⁻¹ (−0.38 pm/V, with its kinetic energy 87% on P)."]}, "run_times": {"this_property": ["r²SCAN DFPT Raman tensors and χ⁽²⁾ with their ground state (8 atoms, 4×4×4 k-mesh, 1,053-point k-mesh for the density and further k-points of its own for the field's response): 48 min on 16 vCPUs (AMD EPYC).", "r²SCAN+rVV10 finite-difference Γ-point phonons with their ground state (8 atoms, 200 k-points): 1.9 min on 16 vCPUs (AMD EPYC).", "r²SCAN DFPT permittivity and Born charges with their ground state (8 atoms, 200 k-points, further k-points of its own for the field's response): 2.3 min on 16 vCPUs (AMD EPYC).", "Together these used 14 vCPU-hours."]}}